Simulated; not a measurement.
{"material": "amorphous SiO₂/largely crystalline HfO₂ with an oxide layer of 50% B and 50% Pa, at 3.6×10¹⁴ cations/cm²", "family": "thinner and thicker dipole layers between amorphous silica and largely crystalline hafnia", "design": {"dopant": "Pa", "codopant": "B", "share": 50, "cations": 4}, "added_cations_1e14_per_cm2": {"B": 1.81, "Pa": 1.81}, "method": "Learned potentials made this structure. NEP89 quenched the two films, and PET-MAD relaxed them, and then, with every mass set to 25 u, melted the middle of the stack at 5000 K, held it at 3200 K for 4.5 ps, cooled it to 1400 K in 9 ps and then to 100 K, and relaxed it. r²SCAN at 500 eV (PAW, Γ point, dipole correction) then relaxed it for up to 12 steps, towards 0.12 eV/Å. Atoms tagged 0 stayed where the potentials put them, and those tagged 2 moved as one body. The undoped stacks' and crystalline oxides' values were calculated beforehand in the DFT code, with the same PAW files. A threshold shift is the vacuum step of a blank, which is the same stack with a layer of HfO₂, less this stack's. The blank's layer has as many cations as this one. What HSE06 adds to the blank is taken from a blank with eight. No cell was tested for whether bonds still join the silica to the hafnia.", "check_against_measurements": "At this dose the method failed its check. With La, Al and Y, mean shifts from the blank were 0.165 V off, where predicting no shift gives 0.166, though the three came out in the measured order. From the stack with no layer, which wasn't the check's zero, they were 0.05 V off. The measured values were interpolated or scaled from other doses, and the other elements and quantities are unchecked at this one. No measured shift was compared for B. No measured shift was compared for Pa.", "limits": "There is no silicon channel, gate metal or fixed charge, and the layer was put at the interface by hand. The potentials have no explicit long-range electrostatics. PET-MAD's energies favour large dipoles more than r²SCAN's do, so it probably exaggerates differences between layers. The slab's free faces can set its gap. The melt's height is fixed by an assumed volume for each oxide, which the added thickness mostly repeats.", "note": "This is one small glass. Its step scatters from glass to glass by 0.6 to 1.2 V, depending on the layer, so only the mean of many is a prediction. A state's shares are as the DFT code divides it among the atoms, and another division would give other shares.", "zero_of_the_shifts": "The blank only adds HfO₂ to HfO₂, which should shift nothing, yet its vacuum step lies 0.21 ± 0.05 V from that of the stack with no layer, for an unknown cause. So the zero of these shifts is unsure by about that much, and those from the blank were mostly more negative than the measured ones.", "threshold_shift_of_all_cells_V": {"mean": -0.231, "standard_error": 0.065, "cells": 126, "mean_from_the_stack_with_no_layer": -0.014}, "r2SCAN": {"vacuum_step_hafnia_less_silica_eV": -1.108, "slab_gap_eV": 3.361, "highest_filled_state_shares": {"O": 0.79, "Si": 0.0, "Hf": 0.01, "B": 0.0, "Pa": 0.19}, "lowest_empty_state_shares": {"O": 0.11, "Si": 0.0, "Hf": 0.02, "B": 0.0, "Pa": 0.87}, "threshold_shift_V": -0.205, "largest_force_left_eV_per_angstrom": 0.108, "dopants": {"B": {"effective_coordination_number": 2.46, "oxygen_bond_angstrom": 1.315, "share_of_its_oxygens_on_Si": 0.2, "share_of_its_oxygens_on_Hf": 0.6}, "Pa": {"effective_coordination_number": 4.48, "oxygen_bond_angstrom": 2.109, "share_of_its_oxygens_on_Si": 0.0, "share_of_its_oxygens_on_Hf": 0.67}}, "Si_O_Si_bridges": 47, "oxygens_on_one_Si": 2, "O_O_bonds": 0}, "structure_from_the_learned_potentials": {"cell_angstrom": [10.5, 10.5, 28.0], "elements": "O Si O Si O O O Si Si Si Si O O O O O O O Si O O O O O O O O Si Si O O O Si Si Si Si O O O O O Si O Si Si O O Si O O O Si Si Si O O Si O O O O O O O O O O Si Si O O Si O O O O Hf O Hf O Hf O O O O O O O Hf O O O O Hf O Hf Hf Hf Hf Hf O O O O O O O O Hf Hf O O O O O O O O Hf Hf O O Hf O Hf O O Hf O Hf O Hf O O Hf O Hf O Hf Hf O Hf O O O O B O O B Pa O Pa O O O", "tags": "111000110111011110001100110111010010110011110001111000000001000001000001122112111111121221121221221122221211112111222112122222222112112122121122111111111111", "positions_angstrom": [[8.206, 5.362, 12.56], [3.422, 2.046, 12.15], [6.601, 2.417, 10.273], [8.991, 2.382, 6.513], [5.299, 9.043, 7.412], [9.316, 6.219, 5.427], [2.472, 0.905, 12.835], [8.886, 0.679, 11.665], [4.609, 7.704, 7.995], [1.853, 4.582, 11.692], [6.399, 2.358, 11.922], [1.725, 0.017, 10.456], [9.418, 9.768, 7.775], [10.399, 1.095, 12.105], [6.915, 5.577, 9.735], [2.251, 6.004, 12.376], [4.349, 5.116, 9.744], [3.86, 3.095, 8.301], [1.38, 1.75, 6.872], [6.755, 5.609, 5.42], [2.768, 3.494, 12.503], [4.926, 7.573, 9.594], [10.026, 8.776, 5.426], [5.055, 3.831, 6.161], [6.297, 3.795, 12.64], [8.734, 0.976, 10.07], [8.08, 2.36, 7.867], [5.481, 6.155, 10.229], [9.571, 5.576, 11.766], [9.936, 7.12, 12.351], [10.437, 7.407, 7.625], [7.691, 1.473, 12.434], [5.292, 5.45, 6.093], [2.692, 6.386, 6.444], [2.68, 0.928, 9.545], [8.342, 5.941, 9.053], [5.695, 6.245, 11.855], [9.475, 5.589, 10.139], [0.071, 2.704, 6.786], [8.96, 0.892, 5.809], [2.002, 4.425, 10.054], [1.277, 0.214, 12.003], [0.24, 4.505, 12.05], [10.116, 8.582, 11.627], [9.948, 10.167, 6.276], [8.339, 5.241, 7.612], [8.464, 3.611, 5.594], [7.503, 1.556, 9.183], [8.834, 9.55, 11.909], [0.907, 9.181, 12.395], [4.982, 1.722, 12.43], [4.161, 2.634, 6.778], [5.199, 0.071, 7.927], [8.218, 5.172, 5.993], [0.951, 0.298, 6.274], [2.693, 2.35, 6.107], [10.4, 7.28, 5.994], [2.547, 5.174, 7.537], [3.906, 0.121, 8.906], [10.358, 8.496, 10.037], [8.208, 7.57, 8.894], [5.4, 6.366, 7.46], [3.919, 6.022, 5.41], [6.625, 0.3, 8.635], [1.715, 1.569, 8.436], [3.282, 2.021, 10.546], [4.995, 1.237, 6.801], [9.597, 8.398, 8.625], [3.162, 4.442, 8.865], [3.12, 7.67, 7.338], [1.366, 6.71, 5.592], [6.601, 5.359, 12.931], [8.318, 2.803, 18.529], [1.946, 9.653, 22.586], [1.947, 6.155, 22.59], [6.004, 4.406, 16.923], [10.137, 7.444, 14.837], [1.944, 2.652, 22.586], [6.547, 9.702, 16.912], [0.299, 6.148, 18.973], [4.087, 0.977, 18.372], [3.011, 6.089, 18.773], [2.737, 7.723, 16.893], [5.507, 6.202, 18.869], [5.398, 7.762, 16.681], [4.351, 4.405, 20.577], [6.519, 9.448, 14.974], [9.6, 4.41, 20.575], [3.097, 7.903, 22.162], [7.828, 8.28, 17.521], [0.32, 2.688, 15.144], [9.604, 7.902, 20.577], [3.476, 6.654, 14.275], [3.093, 0.903, 22.159], [6.872, 0.905, 20.773], [6.89, 6.313, 16.566], [0.511, 9.653, 21.057], [5.762, 6.154, 21.061], [4.149, 7.862, 18.402], [9.462, 7.741, 18.445], [9.597, 0.909, 20.574], [1.626, 4.405, 20.772], [9.637, 9.657, 22.525], [9.635, 2.657, 22.526], [6.245, 5.995, 14.371], [9.639, 6.154, 22.532], [5.501, 1.047, 16.876], [4.775, 9.02, 12.417], [1.695, 6.038, 17.244], [9.535, 4.414, 18.527], [6.876, 4.406, 20.771], [2.896, 1.258, 16.629], [0.338, 2.66, 18.927], [2.925, 4.426, 16.82], [4.347, 0.904, 20.576], [7.198, 6.154, 22.589], [4.388, 9.656, 22.534], [0.138, 7.48, 16.825], [6.841, 2.535, 17.208], [8.342, 0.905, 22.158], [5.496, 9.613, 18.8], [4.388, 6.152, 22.53], [8.347, 7.904, 22.16], [1.631, 7.904, 20.77], [3.093, 4.402, 22.16], [7.195, 2.656, 22.587], [6.878, 7.903, 20.772], [5.758, 2.656, 21.06], [7.197, 9.653, 22.587], [9.566, 0.97, 18.464], [0.327, 4.454, 17.035], [5.759, 9.653, 21.061], [8.459, 6.678, 15.403], [10.315, 9.578, 18.866], [0.508, 2.655, 21.057], [5.579, 2.68, 18.887], [8.345, 4.405, 22.16], [1.622, 0.904, 20.77], [1.62, 2.746, 17.17], [0.51, 6.156, 21.061], [3.031, 2.72, 18.694], [4.334, 4.464, 18.398], [4.353, 7.91, 20.579], [4.385, 2.654, 22.529], [7.976, 0.603, 17.329], [0.425, 0.961, 17.063], [2.314, 6.287, 13.747], [8.37, 2.983, 15.709], [0.207, 9.307, 14.984], [9.599, 2.84, 15.376], [1.824, 9.784, 16.337], [1.197, 6.219, 14.599], [4.93, 8.265, 14.104], [8.286, 5.869, 18.07], [2.992, 9.75, 18.358], [3.317, 9.547, 15.026]]}, "structure_after_r2SCAN": {"cell_angstrom": [10.5, 10.5, 28.0], "elements": "O Si O Si O O O Si Si Si Si O O O O O O O Si O O O O O O O O Si Si O O O Si Si Si Si O O O O O Si O Si Si O O Si O O O Si Si Si O O Si O O O O O O O O O O Si Si O O Si O O O O Hf O Hf O Hf O O O O O O O Hf O O O O Hf O Hf Hf Hf Hf Hf O O O O O O O O Hf Hf O O O O O O O O Hf Hf O O Hf O Hf O O Hf O Hf O Hf O O Hf O Hf O Hf Hf O Hf O O O O B O O B Pa O Pa O O O", "tags": "111000110111011110001100110111010010110011110001111000000001000001000001122112111111121221121221221122221211112111222112122222222112112122121122111111111111", "positions_angstrom": [[8.329, 5.214, 12.356], [3.453, 2.058, 12.139], [6.62, 2.43, 10.275], [8.991, 2.382, 6.513], [5.299, 9.043, 7.412], [9.316, 6.219, 5.427], [2.465, 0.938, 12.82], [8.859, 0.644, 11.653], [4.609, 7.704, 7.995], [1.987, 4.601, 11.613], [6.422, 2.364, 11.922], [1.719, 0.012, 10.482], [9.418, 9.768, 7.775], [10.368, 1.043, 12.138], [6.919, 5.541, 9.692], [2.529, 6.065, 12.023], [4.349, 5.1, 9.762], [3.86, 3.095, 8.301], [1.38, 1.75, 6.872], [6.755, 5.609, 5.42], [2.891, 3.546, 12.461], [4.923, 7.553, 9.587], [10.026, 8.776, 5.426], [5.055, 3.831, 6.161], [6.342, 3.796, 12.676], [8.74, 0.969, 10.065], [8.08, 2.36, 7.867], [5.5, 6.142, 10.205], [9.699, 5.546, 11.657], [10.035, 7.091, 12.199], [10.437, 7.407, 7.625], [7.699, 1.463, 12.428], [5.292, 5.45, 6.093], [2.692, 6.386, 6.444], [2.673, 0.917, 9.547], [8.342, 5.941, 9.053], [5.835, 6.243, 11.804], [9.56, 5.57, 10.037], [0.071, 2.704, 6.786], [8.96, 0.892, 5.809], [1.989, 4.344, 9.994], [1.266, 0.212, 12.029], [0.4, 4.557, 12.038], [10.11, 8.563, 11.519], [9.948, 10.167, 6.276], [8.339, 5.241, 7.612], [8.464, 3.611, 5.594], [7.505, 1.553, 9.182], [8.827, 9.499, 11.827], [0.881, 9.13, 12.369], [5.004, 1.74, 12.422], [4.161, 2.634, 6.778], [5.199, 0.071, 7.927], [8.218, 5.172, 5.993], [0.951, 0.298, 6.274], [2.693, 2.35, 6.107], [10.4, 7.28, 5.994], [2.547, 5.174, 7.537], [3.906, 0.121, 8.906], [10.441, 8.524, 9.967], [8.208, 7.57, 8.894], [5.4, 6.366, 7.46], [3.919, 6.022, 5.41], [6.625, 0.3, 8.635], [1.715, 1.569, 8.436], [3.288, 2.001, 10.543], [4.995, 1.237, 6.801], [9.597, 8.398, 8.625], [3.162, 4.442, 8.865], [3.12, 7.67, 7.338], [1.366, 6.71, 5.592], [6.776, 5.353, 12.837], [9.127, 3.008, 18.006], [2.763, 9.86, 22.067], [2.764, 6.362, 22.072], [6.768, 4.58, 16.49], [10.752, 7.776, 14.444], [2.762, 2.859, 22.068], [7.333, 9.926, 16.422], [1.11, 6.345, 18.46], [4.905, 1.192, 17.883], [3.826, 6.282, 18.221], [3.455, 7.977, 16.445], [6.339, 6.438, 18.31], [6.112, 8.051, 16.227], [5.168, 4.612, 20.058], [7.235, 9.664, 14.502], [10.418, 4.617, 20.057], [3.914, 8.11, 21.643], [8.555, 8.502, 17.139], [1.058, 2.941, 14.601], [10.422, 8.109, 20.058], [3.969, 7.021, 13.655], [3.911, 1.11, 21.64], [7.689, 1.112, 20.255], [7.561, 6.546, 16.23], [1.328, 9.86, 20.538], [6.579, 6.361, 20.542], [4.899, 8.098, 17.918], [10.222, 7.939, 17.966], [10.415, 1.116, 20.055], [2.443, 4.612, 20.253], [10.455, 9.864, 22.006], [10.453, 2.864, 22.008], [6.685, 6.151, 14.227], [10.456, 6.361, 22.014], [6.286, 1.264, 16.362], [5.58, 9.243, 11.983], [2.458, 6.25, 16.698], [10.339, 4.62, 18.019], [7.693, 4.613, 20.252], [3.663, 1.425, 16.184], [1.153, 2.879, 18.424], [3.708, 4.636, 16.282], [5.165, 1.111, 20.058], [8.015, 6.361, 22.071], [5.206, 9.862, 22.016], [0.874, 7.677, 16.365], [7.64, 2.728, 16.698], [9.16, 1.112, 21.64], [6.283, 9.865, 18.314], [5.206, 6.359, 22.011], [9.165, 8.111, 21.642], [2.448, 8.111, 20.252], [3.911, 4.609, 21.642], [8.012, 2.863, 22.069], [7.696, 8.11, 20.254], [6.575, 2.863, 20.542], [8.014, 9.86, 22.068], [10.363, 1.187, 17.943], [1.112, 4.648, 16.52], [6.576, 9.86, 20.543], [9.076, 7.006, 14.974], [11.145, 9.792, 18.31], [1.326, 2.862, 20.539], [6.384, 2.848, 18.391], [9.163, 4.612, 21.641], [2.44, 1.111, 20.251], [2.424, 2.965, 16.67], [1.328, 6.362, 20.542], [3.839, 2.954, 18.183], [5.111, 4.658, 17.873], [5.17, 8.117, 20.061], [5.202, 2.861, 22.01], [8.772, 0.809, 16.82], [1.19, 1.25, 16.533], [2.798, 6.514, 13.318], [9.108, 3.214, 15.173], [0.83, 9.643, 14.797], [10.339, 3.078, 14.83], [2.546, 9.996, 15.977], [1.78, 6.466, 14.278], [5.58, 8.51, 13.681], [9.09, 6.075, 17.589], [3.779, 9.971, 17.927], [3.989, 9.752, 14.566]]}, "run_times": ["melt and quench of 2 cells with the learned potential PET-MAD, 64 runs (156 atoms): 2,902 to 4,770 s each on 4 vCPUs (AMD EPYC).", "r²SCAN relaxation, 127 runs (156 atoms): 248 to 3,036 s each on 16 vCPUs (AMD EPYC, Intel Xeon).", "HSE06 single point, 4 runs (156 atoms): 382 to 562 s each on 16 vCPUs (AMD EPYC)."]}